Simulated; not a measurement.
{"formula": "GeAs2O7", "space_group": "P-1", "property": "surface energy and band edges", "of": {"face": "(1 1 0)", "termination": "half a plane of O, with As at 0.51 Å beneath it as cut"}, "method": {"name": "r²SCAN on a slab, with HSE06 for the band edges that are marked so", "program": "dft", "known_error": "In our tests on ten faces, ionisation energies were on average 0.4 eV off in HSE06 and 0.8 in r²SCAN, and up to 1.1 and 1.7 too low (MgO), and seven faces' affinities 0.3 and 0.4 eV off on average, and up to 0.9 and 1.2; the surface energy is untested."}, "notes": ["The band edges are the crystal's own, and leave out the face's states in the gap.", "The cut leaves half of one plane on each side, and a face that ends in a whole plane can have very different values.", "The cut breaks 5.3 Ge–O (1.86 to 1.90 Å) and 2.7 As–O (1.74 Å) bonds per nm², for the two new faces together.", "The slab is bare and stoichiometric. A learned potential (PET-OMat) chose its cut and starting positions, from which r²SCAN relaxed it, with its middle held. A reconstruction may have been missed.", "The remaining notes are on the crystal's structure and ground state.", "The gap in r²SCAN is typically 20 to 30% too narrow, by our tests."], "caution": "Some of these results are doubtful; see the notes after them.", "structure": {"cell": {"a": 4.831, "b": 7.012, "c": 7.926, "alpha": 90.84, "beta": 92.68, "gamma": 104.26}, "sites": [["Ge", "1a", 0, 0, 0], ["Ge", "1h", 0.5, 0.5, 0.5], ["As", "2i", 0.0267, 0.6346, 0.2589], ["As", "2i", 0.3987, 0.7642, 0.8084], ["O", "2i", 0.1426, 0.8384, 0.1498], ["O", "2i", 0.1501, 0.3387, 0.5699], ["O", "2i", 0.1949, 0.5398, 0.8786], ["O", "2i", 0.2091, 0.9326, 0.822], ["O", "2i", 0.311, 0.2088, 0.0619], ["O", "2i", 0.3205, 0.5535, 0.2997], ["O", "2i", 0.4425, 0.7309, 0.6022]], "relaxed_in": "r²SCAN", "starting_structure": "a guess, made by putting other elements into another crystal's structure, and relaxing or resizing it with learned potentials", "slab": {"atoms": 100, "thickness_A": 17.4, "surface_cell": {"a": 7.93, "b": 9.44, "gamma": 90.7}}}, "values": {"surface_energy_J_per_m2": 0.69, "ionisation_energy_eV": 9.85, "electron_affinity_eV": 6.36, "ionisation_energy_hse06_eV": 10.82, "electron_affinity_hse06_eV": 6.07, "gap_at_face_eV": 2.35, "filled_surface_states_above_valence_top_eV": 1.03, "empty_surface_states_below_conduction_bottom_eV": 0.11, "tensile_surface_stress_averaged_over_directions_N_per_m": 1.9, "outer_atoms_move_out_from_slab_middle_A": {"O": {"least": 0.26, "greatest": 1.03}}}, "ground_state": {"method": "r²SCAN", "program": "dft", "energy_above_hull_meV_per_atom": 0, "magnetic_order": "none"}, "notes_on_the_results": {"notes": ["Relaxing forms new As–O bonds of 1.82 Å in place of severed ones.", "It moves O atoms by up to 2.2 Å, so the values are of a face that has rearranged, and may no longer end as it was cut."]}, "run_times": {"this_property": ["The learned potential PET-OMat, first guess at the structure, which DFT may not use (20 atoms): 9 s on 4 vCPUs (Intel Xeon).", "The learned potential PET-OMat, screening and relaxations of candidate slabs, 3 runs (at most 128 atoms): from 2.7 min (1 face) to 16 min (14 faces) on 16 vCPUs, summing to 26 min.", "r²SCAN relaxation in a fixed cell, 6 runs (cell with vacuum): from 32 s (40 atoms, 8 k-points, 5 steps) to 2.0 min (120 atoms, 6 k-points, 9 steps) on 16 vCPUs, summing to 6.5 min.", "r²SCAN single point, 11 runs: from 7 s (20 atoms, 63 k-points) to 59 s (100 atoms, 9 k-points, cell with vacuum) on 16 vCPUs, summing to 5.1 min.", "r²SCAN single point with band energies, 3 runs (cell with vacuum): from 94 s (60 atoms, 18 k-points, bands at 22 k-points) to 2.3 min (100 atoms, 9 k-points, bands at 17 k-points) on 16 vCPUs, summing to 5.9 min.", "r²SCAN single point with band energies, 2 runs (20 atoms, bands at 1 k-point): 12 s (24 k-points) and 13 s (30 k-points) on 4 vCPUs (Intel Xeon).", "HSE06 single point with band energies (20 atoms, 24 k-points, bands at 1 k-point): 17 s on 16 vCPUs (AMD EPYC).", "HSE06 single point, 2 runs (4 k-points, cell with vacuum): 93 s (80 atoms) and 2.1 min (60 atoms) on 16 vCPUs.", "Together these used 13 vCPU-hours.", "These runs were for 3 cuts of its faces together."]}}